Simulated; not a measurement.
{"formula": "HfTe2", "space_group": "P-3m1", "property": "relaxed structure and ground state", "method": {"name": "rev-vdW-DF2", "program": "VASP 6.6.1", "in_general": "The crystal is relaxed with density functional theory in VASP, a plane-wave PAW code, using rev-vdW-DF2, a nonlocal van der Waals functional, with spin. DFT starts from a learned potential's guess (PET-MAD or PET-OMat) where that lies near the starting structure, and from the starting structure too where the guess goes far. A few collinear magnetic orders are tried wherever a moment survives, and the relaxation keeps the starting symmetry unless such an order lowers it. All this is at 0 K, for perfectly ordered crystals, without zero-point energy, spin–orbit coupling or a Hubbard U. VASP gives the energies, forces and stresses, and our own optimiser moves the atoms and the cell, with the stress corrected for the finite cutoff."}, "structure": {"cell": {"a": 3.932, "c": 6.69}, "sites": [["Hf", "1a", 0, 0, 0], ["Te", "2d", "1/3", "2/3", 0.2659]], "relaxed_in": "rev-vdW-DF2", "starting_structure": "a calculated one from the Materials Project", "before_relaxation": {"space_group": "P-3m1", "cell": {"a": 3.992, "c": 7.032}, "sites": [["Hf", "1a", 0, 0, 0], ["Te", "2d", "1/3", "2/3", 0.2473]]}}, "values": {"volume_Å3_per_atom": 29.86, "density_g_per_cm3": 8.04, "formation_energy_eV_per_atom": -0.813, "band_gap_eV": 0.0, "magnetic_order": "none"}, "notes_on_the_results": {"notes": ["Relaxed HfTe₂: space group P-3m1, 3 atoms in the primitive cell, 29.86 Å³ per atom, 8.04 g/cm³", "Neighbours: Hf has 6 Te at 2.88 Å [HfTe₆ octahedron, angles 86 to 94°]. Te has 3 Hf at 2.88 Å. The shortest Hf–Hf distance is 3.93 Å.", "The strongest bonds, judged by their lengths, form layers, and the shortest contact between those is Te–Te at 3.87 Å.", "Formation energy: −0.813 eV per atom, from hcp Hf (space group P6_3/mmc) and trigonal Te (space group P3_121).", "Magnetism: no moments. No lower state came from starting with parallel spins.", "Band gap (rev-vdW-DF2): none, as the valence and conduction bands overlap, by at least 0.68 eV. The density of states at the Fermi level, averaged over about 0.1 eV, is 0.30 per eV per atom."]}, "run_times": {"this_calculation": ["VASP, rev-vdW-DF2 single point, 3 runs (3 atoms, light settings): from 24 s (320 k-points) to 2.1 min (320 k-points, spin-polarised) on 16 vCPUs (AMD EPYC), summing to 3.0 min.", "The learned potential PET-OMat, finite-difference Hessian to precondition DFT's relaxation, 2 runs (3 atoms): 8 to 9 s each on 4 vCPUs (AMD EPYC).", "VASP, rev-vdW-DF2 relaxation, 2 runs (3 atoms): 2.5 min (1,536 k-points, 3 steps) and 5.3 min (243 k-points, 6 steps) on 16 vCPUs (AMD EPYC).", "VASP, rev-vdW-DF2 single point with band energies (3 atoms, 576 k-points, bands at 634 k-points): 1.8 min on 16 vCPUs (Intel Xeon).", "Together these used 3.4 vCPU-hours."]}}